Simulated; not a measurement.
{"formula": "SeO2", "space_group": "Pmc2_1", "property": "surface energy and band edges", "of": {"face": "(0 1 0)", "termination": "O, with SeO at 1.56 Å beneath it as cut"}, "method": {"name": "r²SCAN+rVV10 on a slab, with HSE06 for the band edges that are marked so", "program": "dft", "known_error": "In our tests on ten faces, ionisation energies were on average 0.4 eV off in HSE06 and 0.8 in r²SCAN, and up to 1.1 and 1.7 too low (MgO), and seven faces' affinities 0.3 and 0.4 eV off on average, and up to 0.9 and 1.2; the surface energy is untested."}, "notes": ["Layers, chains or molecules can stay where the learned potential left them, with forces under the limit, so the outer atoms' moves are unsure.", "The cut isn't flat, but goes round some atoms.", "The cut breaks no bond between nearest neighbours.", "The slab is bare and stoichiometric. A learned potential (PET-OMat) chose its cut and starting positions, from which r²SCAN+rVV10 relaxed it, with its middle held. A reconstruction may have been missed.", "The remaining notes are on the crystal's structure and ground state.", "The gap in r²SCAN+rVV10 is typically 20 to 30% too narrow, by our tests."], "structure": {"cell": {"a": 5.082, "b": 4.487, "c": 7.329}, "sites": [["Se", "2a", 0, 0.1265, 0], ["Se", "2b", 0.5, 0.2542, 0.3788], ["O", "2a", 0, 0.2679, 0.205], ["O", "2b", 0.5, 0.3906, 0.9222], ["O", "4c", 0.2506, 0.1493, 0.5427]], "relaxed_in": "r²SCAN+rVV10", "starting_structure": "a calculated one from the Materials Project", "slab": {"atoms": 60, "thickness_A": 22.4, "surface_cell": {"a": 5.08, "b": 7.33, "gamma": 90.0}}}, "values": {"surface_energy_J_per_m2": 0.44, "ionisation_energy_eV": 8.66, "electron_affinity_eV": 4.51, "ionisation_energy_hse06_eV": 9.4, "electron_affinity_hse06_eV": 4.21, "gap_at_face_eV": 4.15, "tensile_surface_stress_averaged_over_directions_N_per_m": -0.2, "outer_atoms_move_out_from_slab_middle_A": {"O": 0.12}}, "ground_state": {"method": "r²SCAN+rVV10", "program": "dft", "energy_above_hull_meV_per_atom": 0, "magnetic_order": "none"}, "run_times": {"this_property": ["The learned potential PET-OMat, first guess at the structure, which DFT may not use (12 atoms): 9 s on 4 vCPUs (Intel Xeon).", "The learned potential PET-OMat, screening and relaxations of candidate slabs, 3 runs (at most 128 atoms): from 2.3 min (1 face) to 14 min (13 faces) on 16 vCPUs (AMD EPYC), summing to 21 min.", "r²SCAN+rVV10 relaxation in a fixed cell, 4 runs (cell with vacuum): from 39 s (60 atoms, 12 k-points, 7 steps) to 73 s (48 atoms, 12 k-points, 13 steps) on 16 vCPUs (AMD EPYC), summing to 3.7 min.", "r²SCAN+rVV10 relaxation in a fixed cell, 2 runs (36 atoms, 12 k-points, cell with vacuum): 57 s (6 steps) and 3.7 min (8 steps) on 4 vCPUs.", "r²SCAN+rVV10 single point, 4 runs (cell with vacuum): from 19 s (48 atoms, 9 k-points) to 25 s (72 atoms, 9 k-points) on 16 vCPUs (AMD EPYC), summing to 88 s.", "r²SCAN+rVV10 single point, 8 runs: from 6 s (12 atoms, 72 k-points) to 3.0 min (36 atoms, 12 k-points, cell with vacuum) on 4 vCPUs, summing to 6.0 min.", "r²SCAN+rVV10 single point with band energies, 3 runs (cell with vacuum): from 52 s (60 atoms, 12 k-points, bands at 22 k-points) to 64 s (72 atoms, 9 k-points, bands at 16 k-points) on 16 vCPUs (AMD EPYC), summing to 2.9 min.", "r²SCAN+rVV10 single point with band energies (12 atoms, 54 k-points, bands at 1 k-point): 9 s on 4 vCPUs (AMD EPYC).", "HSE06 single point with band energies (12 atoms, 54 k-points, bands at 5 k-points): 22 s on 16 vCPUs (AMD EPYC).", "HSE06 single point, 3 runs (cell with vacuum): from 3.5 min (36 atoms, 6 k-points) to 7.8 min (48 atoms, 4 k-points) on 16 vCPUs (AMD EPYC), summing to 15 min.", "Together these used 12 vCPU-hours.", "These runs were for 3 cuts of its faces together."]}}